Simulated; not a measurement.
{"material": "amorphous SiO₂/largely crystalline HfO₂ with an oxide layer of 75% Sn and 25% W", "family": "dipole layers between amorphous silica and largely crystalline hafnia", "design": {"dopant": "Sn", "codopant": "W", "share": 25}, "added_cations_1e14_per_cm2": {"Sn": 5.44, "W": 1.81}, "method": "Learned potentials made this structure. NEP89 quenched the two films, and PET-MAD relaxed them, and then, with every mass set to 25 u, melted the middle of the stack at 5000 K, held it at 3200 K for 4.5 ps, cooled it to 1400 K in 9 ps and then to 100 K, and relaxed it. r²SCAN at 500 eV (PAW, Γ point, dipole correction) then relaxed it for up to 12 steps, towards 0.12 eV/Å. Atoms tagged 0 stayed where the potentials put them, and those tagged 2 moved as one body. The undoped stacks' and crystalline oxides' values were calculated beforehand in the DFT code, with the same PAW files. A threshold shift is the vacuum step of a blank, which is the same stack with a layer of HfO₂, less this stack's.", "check_against_measurements": "This method missed its check: for six elements, differences between mean shifts were 0.32 V off, where 0.25 was allowed and predicting no change gives 0.44. That supports a large change's direction, and not its size. The other quantities are unchecked. No measured shift was compared for Sn. No measured shift was compared for W.", "limits": "There is no silicon channel, gate metal or fixed charge, and the layer was put at the interface by hand. The potentials have no explicit long-range electrostatics. PET-MAD's energies favour large dipoles more than r²SCAN's do, so it probably exaggerates differences between layers. The slab's free faces can set its gap. The melt's height is fixed by an assumed volume for each oxide, which the added thickness mostly repeats.", "note": "This is one small glass. Its step scatters from glass to glass by 0.6 to 1.2 V, depending on the layer, so only the mean of many is a prediction. A state's shares are as the DFT code divides it among the atoms, and another division would give other shares.", "zero_of_the_shifts": "The blank only adds HfO₂ to HfO₂, which should shift nothing, yet its vacuum step lies 0.26 ± 0.05 V from that of the stack with no layer, for an unknown cause. So the zero of these shifts is unsure by about that much, and those from the blank were mostly more negative than the measured ones. This layer's mean shift is negative from the blank and positive from the stack with no layer, so the calculation doesn't show which way it moves a threshold.", "threshold_shift_of_all_cells_V": {"mean": -0.111, "standard_error": 0.076, "cells": 116, "mean_from_the_stack_with_no_layer": 0.153}, "r2SCAN": {"vacuum_step_hafnia_less_silica_eV": -1.744, "slab_gap_eV": 3.23, "highest_filled_state_shares": {"O": 0.94, "Si": 0.01, "Hf": 0.04, "W": 0.0, "Sn": 0.0}, "lowest_empty_state_shares": {"O": 0.56, "Si": 0.01, "Hf": 0.05, "W": 0.06, "Sn": 0.32}, "threshold_shift_V": 0.794, "largest_force_left_eV_per_angstrom": 0.102, "dopants": {"Sn": {"effective_coordination_number": 4.8, "oxygen_bond_angstrom": 2.02, "share_of_its_oxygens_on_Si": 0.17, "share_of_its_oxygens_on_Hf": 0.55}, "W": {"effective_coordination_number": 5.08, "oxygen_bond_angstrom": 1.869, "share_of_its_oxygens_on_Si": 0.36, "share_of_its_oxygens_on_Hf": 0.09}}, "Si_O_Si_bridges": 44, "oxygens_on_one_Si": 8, "O_O_bonds": 0}, "structure_from_the_learned_potentials": {"cell_angstrom": [10.5, 10.5, 30.0], "elements": "O O O O Si O O Si O O O Si O O Si O O Si O O O O O O O O O O Si O Si O Si O O Si O Si O O O O Si O Si O O Si O O Si Si Si O O Si O O O O O Si Si O Si Si O Si Si Si O O O O O O O O O O Hf Hf Hf Hf Hf O Hf O O Hf Hf O O O O O O O O Hf O O O Hf Hf O Hf O O Hf Hf O Hf O O Hf O O O O O O Hf O O Hf Hf Hf O O Hf Hf Hf O Hf O O O O O O O O O O W O O O Sn Sn O O Sn W O O O O Sn O O O O O O O Sn Sn O", "tags": "01000010101100001000110010110110011101110110101010101000111111100011011021212121222121112212122222112212122111122221211112211211211122221111122111111111111111111111111111", "positions_angstrom": [[1.927, 1.31, 7.84], [9.184, 10.235, 14.625], [3.949, 4.829, 6.069], [0.362, 1.265, 5.72], [1.901, 1.433, 6.208], [4.692, 8.739, 5.585], [6.669, 0.498, 13.842], [2.369, 4.428, 6.199], [10.086, 3.776, 12.037], [0.579, 6.617, 7.643], [0.326, 8.97, 11.882], [6.289, 4.761, 12.078], [9.398, 4.539, 7.42], [5.057, 4.369, 8.27], [8.849, 8.543, 6.265], [2.846, 0.21, 5.693], [8.766, 2.217, 13.971], [0.757, 1.27, 8.957], [10.086, 7.746, 5.544], [2.122, 8.178, 6.064], [9.13, 1.515, 11.498], [8.264, 9.516, 12.14], [7.41, 8.107, 5.632], [7.438, 3.297, 8.646], [5.232, 2.618, 10.132], [5.612, 6.641, 6.879], [4.761, 4.262, 12.483], [4.94, 8.01, 9.862], [5.364, 5.053, 6.839], [9.213, 7.486, 13.387], [3.304, 5.026, 12.434], [6.166, 9.104, 7.703], [8.04, 3.655, 7.168], [2.129, 4.283, 11.562], [0.226, 5.1, 9.781], [9.44, 8.475, 9.312], [9.86, 1.13, 8.152], [8.837, 2.81, 12.457], [2.809, 5.25, 13.976], [0.746, 2.649, 9.841], [2.357, 2.89, 5.646], [8.907, 9.961, 9.721], [8.061, 0.909, 14.655], [6.804, 4.389, 6.358], [0.697, 3.922, 10.835], [1.598, 4.3, 7.655], [2.766, 8.808, 10.984], [5.981, 8.136, 6.396], [4.701, 0.946, 12.155], [1.528, 5.65, 5.444], [5.363, 1.121, 10.688], [9.491, 1.085, 6.565], [6.057, 3.79, 9.391], [8.904, 10.156, 6.113], [3.611, 9.394, 7.891], [0.962, 7.053, 6.126], [6.338, 4.965, 10.461], [0.571, 8.483, 9.33], [9.015, 7.534, 10.588], [1.236, 0.266, 10.122], [7.412, 3.596, 12.324], [8.328, 0.193, 11.039], [4.094, 7.932, 11.268], [8.875, 8.168, 7.839], [4.966, 9.235, 8.782], [0.256, 5.11, 8.158], [3.631, 6.444, 11.682], [9.333, 8.283, 12.028], [3.306, 9.262, 6.292], [1.278, 9.234, 10.586], [4.801, 0.108, 9.597], [8.444, 2.309, 6.345], [2.535, 6.555, 24.494], [0.265, 2.315, 18.659], [2.531, 1.306, 24.496], [4.303, 5.578, 18.839], [6.032, 8.995, 24.552], [0.955, 1.552, 15.562], [4.28, 1.346, 22.542], [7.772, 5.424, 18.907], [9.533, 5.184, 23.022], [4.283, 2.599, 24.126], [0.784, 7.848, 24.124], [0.778, 6.65, 20.422], [7.782, 7.848, 24.124], [2.407, 7.857, 20.118], [0.756, 1.333, 20.458], [2.301, 2.709, 20.617], [7.782, 1.348, 22.541], [0.783, 2.598, 24.125], [1.466, 1.299, 17.44], [2.533, 8.996, 24.556], [5.494, 3.682, 17.211], [0.784, 4.069, 22.736], [0.779, 1.347, 22.54], [2.533, 3.747, 24.554], [9.532, 6.552, 24.494], [7.78, 6.598, 22.539], [7.506, 2.901, 19.243], [4.07, 1.384, 20.257], [6.031, 6.555, 24.494], [9.533, 3.744, 24.547], [2.551, 0.188, 20.856], [2.535, 10.434, 23.027], [6.15, 9.401, 19.205], [6.032, 1.306, 24.496], [6.033, 5.184, 23.023], [5.01, 9.203, 14.917], [9.749, 4.401, 17.323], [7.77, 6.803, 20.409], [2.829, 4.059, 19.207], [7.782, 9.321, 22.736], [6.033, 10.435, 23.026], [9.533, 8.992, 24.547], [6.033, 3.746, 24.551], [7.978, 1.372, 20.474], [4.281, 6.596, 22.537], [9.607, 7.919, 20.488], [5.979, 0.354, 20.81], [9.854, 6.65, 15.858], [4.367, 8.464, 18.693], [4.282, 4.069, 22.737], [4.282, 7.846, 24.124], [9.586, 0.092, 20.897], [6.044, 5.491, 20.851], [7.783, 2.599, 24.125], [0.6, 5.751, 17.162], [2.392, 8.529, 18.082], [4.283, 9.319, 22.737], [2.659, 5.449, 20.897], [9.375, 3.986, 19.221], [4.252, 6.915, 20.395], [9.534, 10.434, 23.024], [0.787, 9.32, 22.738], [2.533, 5.184, 23.024], [7.782, 4.071, 22.735], [7.944, 0.062, 18.948], [9.48, 5.406, 20.841], [5.21, 0.639, 18.413], [0.525, 7.463, 18.399], [9.577, 2.617, 20.782], [9.533, 1.302, 24.497], [0.782, 6.595, 22.54], [0.912, 5.018, 19.153], [0.648, 8.545, 14.698], [9.297, 8.248, 15.225], [9.457, 9.076, 16.865], [7.491, 1.273, 16.151], [4.705, 3.243, 19.989], [6.056, 4.383, 19.037], [1.354, 10.297, 14.829], [6.623, 6.143, 12.825], [7.461, 8.108, 15.152], [5.742, 1.779, 16.88], [4.781, 0.178, 13.9], [3.057, 2.077, 18.305], [5.254, 6.281, 15.464], [6.894, 0.764, 10.758], [4.595, 1.416, 15.235], [3.509, 5.589, 15.809], [4.976, 8.561, 12.516], [2.434, 7.06, 16.71], [2.932, 10.472, 13.693], [0.815, 10.24, 18.805], [5.992, 8.038, 20.71], [2.322, 4.48, 16.979], [7.653, 8.105, 18.799], [9.485, 9.174, 18.877], [5.908, 7.512, 14.055], [2.316, 10.016, 16.708]]}, "structure_after_r2SCAN": {"cell_angstrom": [10.5, 10.5, 30.0], "elements": "O O O O Si O O Si O O O Si O O Si O O Si O O O O O O O O O O Si O Si O Si O O Si O Si O O O O Si O Si O O Si O O Si Si Si O O Si O O O O O Si Si O Si Si O Si Si Si O O O O O O O O O O Hf Hf Hf Hf Hf O Hf O O Hf Hf O O O O O O O O Hf O O O Hf Hf O Hf O O Hf Hf O Hf O O Hf O O O O O O Hf O O Hf Hf Hf O O Hf Hf Hf O Hf O O O O O O O O O O W O O O Sn Sn O O Sn W O O O O Sn O O O O O O O Sn Sn O", "tags": "01000010101100001000110010110110011101110110101010101000111111100011011021212121222121112212122222112212122111122221211112211211211122221111122111111111111111111111111111", "positions_angstrom": [[1.927, 1.31, 7.84], [9.304, 10.095, 14.424], [3.949, 4.829, 6.069], [0.362, 1.265, 5.72], [1.901, 1.433, 6.208], [4.692, 8.739, 5.585], [6.693, 0.293, 13.771], [2.369, 4.428, 6.199], [10.094, 3.725, 12.029], [0.579, 6.617, 7.643], [0.288, 9.004, 11.856], [6.297, 4.67, 12.064], [9.398, 4.539, 7.42], [5.057, 4.369, 8.27], [8.849, 8.543, 6.265], [2.846, 0.21, 5.693], [8.757, 2.099, 13.916], [0.757, 1.27, 8.957], [10.086, 7.746, 5.544], [2.122, 8.178, 6.064], [9.184, 1.43, 11.493], [8.2, 9.442, 12.027], [7.41, 8.107, 5.632], [7.438, 3.297, 8.646], [5.224, 2.614, 10.109], [5.612, 6.641, 6.879], [4.778, 4.141, 12.426], [4.923, 7.998, 9.857], [5.364, 5.053, 6.839], [9.176, 7.331, 13.19], [3.342, 4.936, 12.438], [6.166, 9.104, 7.703], [8.04, 3.655, 7.168], [2.132, 4.255, 11.564], [0.233, 5.09, 9.784], [9.488, 8.468, 9.267], [9.86, 1.13, 8.152], [8.858, 2.739, 12.426], [2.924, 5.092, 14.003], [0.744, 2.639, 9.84], [2.357, 2.89, 5.646], [8.959, 9.945, 9.684], [8.103, 0.727, 14.516], [6.804, 4.389, 6.358], [0.703, 3.909, 10.832], [1.598, 4.3, 7.655], [2.742, 8.732, 11.015], [5.981, 8.136, 6.396], [4.75, 0.875, 12.113], [1.528, 5.65, 5.444], [5.395, 1.121, 10.654], [9.491, 1.085, 6.565], [6.059, 3.785, 9.38], [8.904, 10.156, 6.113], [3.611, 9.394, 7.891], [0.962, 7.053, 6.126], [6.361, 4.944, 10.461], [0.614, 8.483, 9.305], [9.047, 7.489, 10.491], [1.264, 0.264, 10.12], [7.427, 3.505, 12.278], [8.333, 0.164, 10.976], [4.091, 7.873, 11.263], [8.875, 8.168, 7.839], [4.966, 9.235, 8.782], [0.256, 5.11, 8.158], [3.677, 6.376, 11.71], [9.299, 8.245, 11.918], [3.306, 9.262, 6.292], [1.293, 9.232, 10.572], [4.813, 0.098, 9.592], [8.444, 2.309, 6.345], [2.351, 6.222, 24.141], [0.112, 2.004, 18.32], [2.347, 0.973, 24.144], [4.139, 5.287, 18.448], [5.849, 8.662, 24.199], [0.978, 1.388, 15.19], [4.096, 1.013, 22.189], [7.608, 5.091, 18.57], [9.35, 4.851, 22.669], [4.099, 2.266, 23.773], [0.6, 7.515, 23.771], [0.605, 6.319, 20.08], [7.598, 7.515, 23.771], [2.228, 7.538, 19.815], [0.596, 1.011, 20.103], [2.124, 2.384, 20.355], [7.598, 1.015, 22.188], [0.599, 2.265, 23.772], [1.322, 0.999, 17.083], [2.35, 8.663, 24.203], [5.309, 3.458, 16.857], [0.601, 3.736, 22.383], [0.595, 1.014, 22.187], [2.35, 3.414, 24.201], [9.348, 6.219, 24.141], [7.596, 6.265, 22.186], [7.274, 2.537, 18.786], [3.903, 1.046, 19.932], [5.847, 6.222, 24.141], [9.349, 3.411, 24.194], [2.384, -0.145, 20.515], [2.352, 10.101, 22.674], [5.977, 9.071, 18.847], [5.849, 0.973, 24.144], [5.849, 4.852, 22.67], [4.99, 9.056, 14.917], [9.633, 4.081, 16.96], [7.612, 6.478, 20.063], [2.644, 3.703, 18.936], [7.599, 8.988, 22.383], [5.849, 10.102, 22.674], [9.35, 8.659, 24.194], [5.85, 3.413, 24.198], [7.77, 1.062, 20.117], [4.097, 6.263, 22.184], [9.446, 7.595, 20.185], [5.805, 0.006, 20.474], [9.765, 6.342, 15.6], [4.17, 8.188, 18.396], [4.099, 3.736, 22.384], [4.099, 7.514, 23.771], [9.39, -0.229, 20.538], [5.864, 5.168, 20.501], [7.6, 2.266, 23.772], [0.544, 5.387, 16.851], [2.198, 8.233, 17.761], [4.099, 8.986, 22.384], [2.502, 5.128, 20.543], [9.216, 3.657, 18.835], [4.066, 6.627, 20.047], [9.351, 10.101, 22.672], [0.603, 8.988, 22.385], [2.35, 4.851, 22.671], [7.599, 3.738, 22.382], [7.773, -0.254, 18.611], [9.301, 5.079, 20.487], [5.109, 0.361, 18.09], [0.371, 7.109, 18.088], [9.356, 2.292, 20.397], [9.349, 0.969, 24.144], [0.598, 6.262, 22.187], [0.729, 4.669, 18.844], [0.648, 8.265, 14.524], [9.315, 7.967, 15.038], [9.451, 8.848, 16.642], [7.588, 1.064, 16.043], [4.535, 2.926, 19.651], [5.875, 4.096, 18.714], [1.142, 10.108, 14.428], [6.59, 6.024, 12.872], [7.476, 7.991, 15.003], [5.808, 1.555, 16.678], [4.761, -0.023, 13.793], [2.864, 1.668, 18.08], [5.267, 6.178, 15.555], [6.944, 0.815, 10.652], [4.589, 1.245, 15.097], [3.647, 5.206, 15.881], [4.974, 8.503, 12.514], [2.37, 6.674, 16.526], [2.923, 10.283, 13.57], [0.656, 9.939, 18.528], [5.828, 7.705, 20.354], [2.25, 4.076, 16.793], [7.517, 7.795, 18.477], [9.332, 8.898, 18.629], [5.837, 7.369, 14.085], [2.073, 9.706, 16.387]]}, "run_times": ["melt and quench of 2 cells with the learned potential PET-MAD, 64 runs (170 atoms): 2,104 to 5,144 s each on 4 vCPUs (AMD EPYC, Intel Xeon).", "r²SCAN relaxation, 128 runs (170 atoms): 124 to 938 s each on 16 vCPUs (AMD EPYC, Intel Xeon).", "HSE06 single point, 3 runs (170 atoms): 432 to 1,078 s each on 16 vCPUs (AMD EPYC, Intel Xeon)."]}